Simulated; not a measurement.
{"formula": "C14H10BrN3O3", "space_group": "P1", "property": "band gap", "method": {"name": "HSE06, without phonons or spin–orbit coupling, but for the values that name the coupling", "program": "dft", "known_error": ""}, "notes": ["HSE06's band edges were sought on its k-mesh, at points where the ground state's bands lie at or near their edges, and where its own levels pointed to a narrower gap. So a place that symmetry doesn't fix is usually taken from those bands, and is only rough.", "Coordinates of k are in the reciprocal axes of the conventional cell."], "values": {"band_gap_eV": 3.05, "gap_type": "indirect", "valence_top_at": "Γ", "conduction_bottom_at": "zone-boundary point k = (−0.5, 0.5, 0.5)", "least_direct_gap_eV": 3.2, "least_direct_gap_at": "near k = (0.47, −0.17, 0.06)", "band_gap_with_spin_orbit_eV": 3.05}, "structure": {"cell": {"a": 4.822, "b": 6.566, "c": 10.397, "alpha": 94.95, "beta": 95.1, "gamma": 95.14}, "sites": [["C", "1a", 0, 0, 0], ["C", "1a", 0.0092, 0.2731, 0.1806], ["C", "1a", 0.0158, 0.2292, 0.6005], ["C", "1a", 0.0668, 0.9699, 0.4278], ["C", "1a", 0.1483, 0.1617, 0.4932], ["C", "1a", 0.5507, 0.7734, 0.0897], ["C", "1a", 0.6537, 0.9638, 0.1523], ["C", "1a", 0.6734, 0.701, 0.9812], ["C", "1a", 0.7262, 0.909, 0.5766], ["C", "1a", 0.7583, 0.6468, 0.3855], ["C", "1a", 0.8058, 0.1012, 0.6426], ["C", "1a", 0.8513, 0.8379, 0.4664], ["C", "1a", 0.8791, 0.078, 0.1087], ["C", "1a", 0.8962, 0.8118, 0.9346], ["H", "1a", 0.0781, 0.3801, 0.6506], ["H", "1a", 0.1614, 0.9191, 0.3414], ["H", "1a", 0.1773, 0.0878, 0.9675], ["H", "1a", 0.3123, 0.2617, 0.4596], ["H", "1a", 0.3805, 0.6817, 0.125], ["H", "1a", 0.5366, 0.591, 0.3743], ["H", "1a", 0.5612, 0.0211, 0.2378], ["H", "1a", 0.6211, 0.3507, 0.2286], ["H", "1a", 0.7032, 0.1467, 0.7272], ["H", "1a", 0.9909, 0.7519, 0.8503], ["O", "1a", 0.2609, 0.3272, 0.1827], ["O", "1a", 0.3764, 0.8586, 0.7121], ["O", "1a", 0.4741, 0.5968, 0.5894], ["N", "1a", 0.5103, 0.7798, 0.6294], ["N", "1a", 0.8338, 0.385, 0.246], ["N", "1a", 0.9394, 0.5544, 0.3251], ["Br", "1a", 0.5299, 0.4428, 0.8939]], "relaxed_in": "r²SCAN+rVV10", "starting_structure": "a measured one from the Crystallography Open Database"}, "ground_state": {"method": "r²SCAN+rVV10", "program": "dft", "energy_above_hull_meV_per_atom": 401, "band_gap_eV": 2.25, "magnetic_order": "none"}, "notes_on_the_results": {"notes": ["Spin–orbit coupling doesn't change the gap in r²SCAN on this structure, and so is taken not to change HSE06's.", "The remaining notes are on the crystal's structure and ground state.", "Its volume ends 7% smaller than in the measured structure from which it began. The calculation leaves out thermal and zero-point expansion."]}, "run_times": {"this_property": ["HSE06 single point with band energies (31 atoms, 30 k-points, bands at 10 k-points): 38 s on 16 vCPUs (AMD EPYC).", "r²SCAN single point, 2 runs (31 atoms): 7 s (30 k-points) and 18 s (120 k-points) on 16 vCPUs (AMD EPYC).", "r²SCAN single point with band energies, 3 runs (31 atoms, 30 k-points): from 7 s (bands at 15 k-points) to 24 s (bands at 140 k-points) on 16 vCPUs (AMD EPYC), summing to 42 s.", "r²SCAN+SOC single point with band energies (31 atoms, 30 k-points, with a search for the band edges over many further k-points): 55 s on 16 vCPUs (AMD EPYC).", "Together these used 43 vCPU-minutes.", "Of these, the runs added for a study of the band edges with spin–orbit coupling (methods run: r²SCAN, r²SCAN+SOC) used 33 vCPU-minutes.", "A calculation may also rest on runs that weren't added for it."]}}